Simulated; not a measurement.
{"series": "The inversion domain boundary of Holt's type on (1 0 -1 0) in wurtzite crystals", "what_changes": "the crystal", "about": "These values are gathered from the members' own records, and the series may have further members that aren't given here. A pair of members is compared in the methods that have both. The methods disagree on it if two put it in opposite orders, each by more than any stated margin, and it's otherwise too close to tell if one is within that margin. Signs are counted likewise. A percentage is null where the mean size is within the margin. Agreement between methods doesn't show that they're right.", "quantities": [{"quantity": "the fault's energy, in mJ/m²", "methods_and_checks": ["r²SCAN relaxed a member in the DFT code, with plane waves and PAW, and any other functional is a single point on that structure, scaled to its own volume but for HSE06 and TASK. Boundaries of this sort haven't been checked against measurements."], "members": [{"member": "BN", "r2SCAN": 5538.0, "HSE06": 5509.0, "PBEsol": 5222.0, "LDA": 5372.0}, {"member": "AlN", "r2SCAN": 6378.0, "HSE06": 6154.0, "PBEsol": 5707.0, "LDA": 5927.0}, {"member": "SiC", "r2SCAN": 2114.0, "HSE06": 2038.0, "PBEsol": 1869.0, "LDA": 1928.0}, {"member": "ZnS", "note": "In LDA the DFT code warned of uncompensated_moments. This boundary is only metastable. Another start ended as another structure, of lower energy.", "r2SCAN": 2294.0, "HSE06": 2316.0, "PBEsol": 2148.0, "LDA": 2235.0}, {"member": "GaN", "r2SCAN": 3630.0, "HSE06": 3619.0, "PBEsol": 3234.0, "LDA": 3341.0}, {"member": "GaP", "r2SCAN": 547.0, "HSE06": 555.0, "PBEsol": 473.0, "LDA": 472.0}, {"member": "GaAs", "r2SCAN": 454.0, "HSE06": 461.0, "PBEsol": 392.0, "LDA": 402.0}, {"member": "InN", "note": "In HSE06 the DFT code warned of excitonic_instability. That is a numerical caution on a cell with little or no gap, and not a finding.", "r2SCAN": 2302.0, "HSE06": 2285.0, "PBEsol": 1952.0, "LDA": 1998.0}, {"member": "InP", "r2SCAN": 471.0, "HSE06": 467.0, "PBEsol": 387.0, "LDA": 382.0}, {"member": "InAs", "note": "In HSE06 the DFT code warned of gap_may_close. That is a numerical caution on a cell with little or no gap, and not a finding.", "r2SCAN": 425.0, "HSE06": 417.0, "PBEsol": 352.0, "LDA": 358.0}], "agreement": {"margin": 2.0, "all methods": {"on_each_member's_sign": {"agree": 10, "disagree": 0}, "on_each_pair's_order": {"agree": 43, "disagree": 2}}, "HSE06 against r2SCAN": {"on_each_member's_sign": {"agree": 10, "disagree": 0}, "on_each_pair's_order": {"agree": 44, "disagree": 1}, "mean_difference": -33.2, "mean_absolute_difference_as_percent_of_the_mean_size": 1.7, "mean_absolute_difference_in_changes_between_members_as_percent_of_their_mean_size": 2.7}, "PBEsol against r2SCAN": {"on_each_member's_sign": {"agree": 10, "disagree": 0}, "on_each_pair's_order": {"agree": 43, "disagree": 2}, "mean_difference": -242.0, "mean_absolute_difference_as_percent_of_the_mean_size": 10.0, "mean_absolute_difference_in_changes_between_members_as_percent_of_their_mean_size": 9.0}, "LDA against r2SCAN": {"on_each_member's_sign": {"agree": 10, "disagree": 0}, "on_each_pair's_order": {"agree": 43, "disagree": 2}, "mean_difference": -174.0, "mean_absolute_difference_as_percent_of_the_mean_size": 7.2, "mean_absolute_difference_in_changes_between_members_as_percent_of_their_mean_size": 6.2}}}, {"quantity": "the narrowing of the gap in the repeated cell, in eV", "methods_and_checks": ["Repeating the fault confines an edge that it doesn't bind, which lessens a narrowing or makes it negative. A lone fault has no such part. r²SCAN relaxed a member in the DFT code, with plane waves and PAW, and any other functional is a single point on that structure, scaled to its own volume but for HSE06 and TASK. Against 12 measured falls of an exciton's energy at stacking faults, HSE06's narrowing had a median error of 23% (0.03 eV). It was within 15% for six of seven faults in 4H-SiC and 78% too large for the (4,1) fault, and 31 to 52% too small in GaN, ZnO and GaAs. Other boundaries' levels weren't checked. Cells half as long again moved five narrowings by 0.02 eV (14%) on average, and more than doubled 3C-SiC's, which is polar."], "members": [{"member": "BN", "HSE06": 1.41, "r2SCAN": 1.767, "TASK": 2.124}, {"member": "AlN", "HSE06": 3.533, "r2SCAN": 3.484, "TASK": 4.07}, {"member": "SiC", "HSE06": 0.664, "r2SCAN": 0.655, "TASK": 0.76}, {"member": "GaN", "HSE06": 1.301, "r2SCAN": 1.152, "TASK": 1.286}, {"member": "GaP", "HSE06": 0.424, "r2SCAN": 0.391, "TASK": 0.455}, {"member": "GaAs", "HSE06": 0.272, "r2SCAN": 0.253, "TASK": 0.369}, {"member": "InN", "note": "In HSE06 the DFT code warned of excitonic_instability. That is a numerical caution on a cell with little or no gap, and not a finding.", "HSE06": 0.676, "r2SCAN": 0.131, "TASK": 0.597}, {"member": "InP", "HSE06": 0.345, "r2SCAN": 0.336, "TASK": 0.485}, {"member": "InAs", "note": "In HSE06 the DFT code warned of gap_may_close. That is a numerical caution on a cell with little or no gap, and not a finding.", "HSE06": 0.227, "r2SCAN": 0.143, "TASK": 0.311}], "agreement": {"margin": 0.01, "all methods": {"on_each_member's_sign": {"agree": 9, "disagree": 0}, "on_each_pair's_order": {"agree": 30, "disagree": 6}}, "r2SCAN against HSE06": {"on_each_member's_sign": {"agree": 9, "disagree": 0}, "on_each_pair's_order": {"agree": 31, "disagree": 5}, "mean_difference": -0.06, "mean_absolute_difference_as_percent_of_the_mean_size": 14.2, "mean_absolute_difference_in_changes_between_members_as_percent_of_their_mean_size": 22.4}, "TASK against HSE06": {"on_each_member's_sign": {"agree": 9, "disagree": 0}, "on_each_pair's_order": {"agree": 34, "disagree": 2}, "mean_difference": 0.178, "mean_absolute_difference_as_percent_of_the_mean_size": 20.3, "mean_absolute_difference_in_changes_between_members_as_percent_of_their_mean_size": 26.9}}}]}